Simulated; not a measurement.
{"material": "Cmcm CaAg(010) on P6₃/mmc Ti₃SiC₂(0001)", "family": "joints between two conductors", "design": {"substrate": "Ti3SiC2", "film": "CaAg", "fit": 1}, "method": "One abrupt interface between two stoichiometric slabs in vacuum, at 0 K, with the film strained to the substrate. Indices are on the axes of each space group's standard setting. Each crystal was relaxed beforehand in r²SCAN+rVV10 in VASP. The learned potential PET-MAD ranked its faces and endings, and with D3 chose the arrangement, and but for magnetic metals and some other magnets set the film's thinning and inner displacements and each slab's far face, which DFT holds as they are. r²SCAN+rVV10 in our DFT code (PAW, 480 eV, dipole correction) relaxed up to 6 Å on each side of the interface, and the same atoms of each slab alone, for up to three pairs of endings. The values are those of the pair with the highest work of separation less the cost of its two cuts, which is the potential's less what the bare slabs gain in DFT.", "check_against_measurements": {"summary": "The works were compared with published values for 30 pairs. The 6 pairs of solid elements, whose values rest on estimated surface energies, were 0.27 J/m² off (root mean square), but the 24 of a metal on a carbide, nitride or boride, mostly measured as liquid drops and then raised by 28% (the median by which the solid metals' calculated surface energies exceed their liquids' measured surface tensions), were 1.3 J/m² too high on average, and their differences hardly beat predicting none (1.15 against 1.26 J/m²). The work functions of 41 faces, nearly all of elements, were 0.31 eV off, and 0.11 eV too low on average. Works between other compounds, and the distance, are unchecked. About a fifth of the library was added after this comparison: most of its magnets, ordered alloys and semimetals, every crystal of over 24 atoms, and those with Pr, Nd or a noble gas.", "properties": {"work of separation": {"bar": "missed, with an error in a change of 1.18 J/m², against a bar of 0.45 and 1.44 for predicting no change", "least_change_taken_as_resolved": "1.45 J/m²"}, "contact potential": {"bar": "missed, with an error in a change of 0.41 eV, against a bar of 0.30 and 0.82 for predicting no change", "least_change_taken_as_resolved": "0.45 eV"}}}, "warnings": ["Nothing tests how far the two crystals would react in time, or whether this interface could be grown. Other faces, endings or oxygen contents can give very different values."], "caution": "Some of these results are doubtful; see the notes after them.", "substrate": {"formula": "Ti3SiC2", "space_group": "P6_3/mmc", "lattice_lengths_A": [3.066, 3.066, 17.651], "face": "(0001)", "cells_in_the_ending": 1, "outer_planes_before_relaxing": "Si, Ti at 2.0 Å", "on_the_relaxed_bare_face": "each element's outermost atom lies at a depth of 0.0 Å for Si, 2.3 Å for Ti and 3.5 Å for C", "bare_work_function_eV": 4.83}, "film": {"formula": "CaAg", "space_group": "Cmcm", "lattice_lengths_A": [3.979, 11.276, 4.695], "face": "(010)", "cells_in_the_ending": 1, "outer_planes_before_relaxing": "Ca, Ag at 0.8 Å, Ag at 2.4 Å", "on_the_relaxed_bare_face": "each element's outermost atom lies at a depth of 0.0 Å for Ca and 0.8 Å for Ag", "note": "The lattice lengths are the unstrained crystal's, and the bare levels the strained film's.", "bare_work_function_eV": 2.85}, "fit": "4 cells of CaAg(010) on 9 of Ti₃SiC₂(0001), with [201] along [11-20], in 73.3 Å² and 156 atoms; the film is strained by +0.1% and −2.1% in the plane and +1.1% along its normal", "values": {"work_of_separation_J_per_m2": 2.22, "shortest_distance_across_A": 2.68, "contact_potential_eV": -1.98}, "standard_errors": {}, "definitions": {"work_of_separation_J_per_m2": "The energy to part the interface into two relaxed slabs, with the film still strained.", "shortest_distance_across_A": "The shortest distance between an atom of the substrate and one of the film.", "contact_potential_eV": "The film's work function less the substrate's, on the bare faces that join."}, "search": ["the learned potential PET-MAD, with D3's dispersion, relaxed 32 placings of 2 pairs of endings, and has a work of separation of 2.38 J/m² for this one", "Ti₃SiC₂ ends, before relaxing and in one cell of its face, in Si, Ti at 2.0 Å", "CaAg ends, before relaxing and in one cell of its face, in Ca, Ag at 0.8 Å, Ag at 2.4 Å"], "other_endings": ["in the same DFT with Ti₃SiC₂ ending in Ti, C at 1.1 Å, Ti at 2.4 Å, which ranks 0.43 J/m² behind: contact potential −1.98 eV and work of separation 2.11 J/m², with a bare work function of 4.83 eV for Ti₃SiC₂ and Ag–Ti nearest across (its joined cell's furthest atom, of Ag, moved 0.99 Å)"], "bonding": "shortest distance across 2.68 Å (Ag–Si, the film's atom first); contacts within 1.17 times their covalent radii and 0.7 Å of both atoms' shortest: Ag–Si 8.2 per nm² at 2.68–2.90 Å, Ca–Si 24.6 per nm² at 2.90–3.18 Å", "structure": {"cell_A": [[9.198, 0.0, 0.0], [-4.599, 7.966, 0.0], [0.0, 0.0, 46.08]], "symbols": "Ti C Ti C Ti Si Ti C Ti C Ti Si Ti C Ti C Ti Si Ti C Ti C Ti Si Ti C Ti C Ti Si Ti C Ti C Ti Si Ti C Ti C Ti Si Ti C Ti C Ti Si Ti C Ti C Ti Si Ti C Ti C Ti Si Ti C Ti C Ti Si Ti C Ti C Ti Si Ti C Ti C Ti Si Ti C Ti C Ti Si Ti C Ti C Ti Si Ti C Ti C Ti Si Ti C Ti C Ti Si Ti C Ti C Ti Si Ca Ag Ag Ca Ca Ag Ag Ca Ca Ag Ag Ca Ca Ag Ag Ca Ca Ag Ag Ca Ca Ag Ag Ca Ca Ag Ag Ca Ca Ag Ag Ca Ca Ag Ag Ca Ca Ag Ag Ca Ca Ag Ag Ca Ca Ag Ag Ca", "substrate_atoms": 108, "positions_from_the_learned_potential_A": [[1.53, 0.88, 7.04], [-0.0, 1.77, 8.09], [9.2, 0.0, 9.4], [1.53, 0.88, 10.68], [0.0, 1.77, 11.78], [0.0, 0.0, 13.8], [0.0, 1.77, 15.82], [1.53, 0.89, 16.93], [-4.6, 7.96, 18.23], [0.0, 1.76, 19.53], [1.51, 0.92, 20.67], [-0.18, 0.44, 22.78], [-0.0, 3.54, 7.04], [-1.53, 4.42, 8.09], [7.66, 2.66, 9.4], [0.0, 3.54, 10.68], [-1.53, 4.43, 11.78], [-1.53, 2.66, 13.8], [-1.53, 4.43, 15.82], [0.0, 3.54, 16.93], [-1.52, 2.65, 18.2], [-1.5, 4.44, 19.49], [0.01, 3.56, 20.63], [7.6, 2.56, 22.59], [-1.54, 6.2, 7.04], [-3.07, 7.08, 8.09], [6.13, 5.31, 9.4], [-1.53, 6.19, 10.68], [-3.07, 7.08, 11.78], [-3.07, 5.31, 13.8], [-3.07, 7.08, 15.82], [-1.53, 6.2, 16.93], [-3.06, 5.34, 18.23], [-3.07, 7.1, 19.59], [-1.5, 6.18, 20.67], [5.97, 5.08, 22.57], [4.6, 0.88, 7.04], [3.07, 1.77, 8.09], [3.06, 0.0, 9.4], [4.6, 0.88, 10.68], [3.07, 1.77, 11.78], [3.07, 0.0, 13.8], [3.07, 1.77, 15.82], [4.6, 0.89, 16.93], [-1.54, 7.97, 18.25], [3.05, 1.77, 19.5], [4.56, 0.93, 20.63], [0.33, 7.23, 22.59], [3.06, 3.54, 7.04], [1.53, 4.42, 8.09], [1.53, 2.66, 9.4], [3.07, 3.54, 10.68], [1.53, 4.43, 11.78], [1.53, 2.66, 13.8], [1.53, 4.43, 15.82], [3.07, 3.54, 16.93], [1.53, 2.65, 18.22], [1.54, 4.4, 19.44], [3.1, 3.53, 20.56], [2.71, 2.22, 22.81], [1.53, 6.2, 7.04], [-0.0, 7.08, 8.09], [-0.0, 5.31, 9.4], [1.53, 6.19, 10.68], [0.0, 7.08, 11.78], [0.0, 5.31, 13.8], [0.0, 7.08, 15.82], [1.53, 6.2, 16.93], [-0.0, 5.31, 18.21], [-0.02, 7.09, 19.47], [1.52, 6.15, 20.52], [-0.69, 4.9, 22.83], [7.66, 0.88, 7.04], [6.13, 1.77, 8.09], [6.13, 0.0, 9.4], [7.67, 0.88, 10.68], [6.13, 1.77, 11.78], [6.13, 0.0, 13.8], [6.13, 1.77, 15.82], [7.67, 0.89, 16.93], [1.52, 7.97, 18.21], [6.12, 1.74, 19.48], [7.64, 0.86, 20.58], [2.68, 6.7, 22.72], [6.13, 3.54, 7.04], [4.6, 4.42, 8.09], [4.6, 2.66, 9.4], [6.13, 3.54, 10.68], [4.6, 4.43, 11.78], [4.6, 2.66, 13.8], [4.6, 4.43, 15.82], [6.13, 3.54, 16.93], [4.6, 2.65, 18.2], [4.61, 4.46, 19.5], [6.17, 3.53, 20.5], [5.07, 2.79, 22.65], [4.6, 6.2, 7.04], [3.07, 7.08, 8.09], [3.06, 5.31, 9.4], [4.6, 6.19, 10.68], [3.07, 7.08, 11.78], [3.07, 5.31, 13.8], [3.07, 7.08, 15.82], [4.6, 6.2, 16.93], [3.08, 5.31, 18.21], [3.07, 7.08, 19.47], [4.59, 6.25, 20.67], [1.73, 4.44, 22.64], [2.71, 6.88, 39.04], [5.58, 5.89, 38.25], [4.44, 7.88, 36.6], [3.86, 4.89, 35.83], [4.43, 7.88, 33.41], [3.86, 4.9, 32.63], [1.56, 0.91, 30.96], [5.58, 5.89, 30.17], [2.66, 6.86, 27.76], [5.65, 5.9, 26.96], [4.35, 7.83, 25.37], [-2.15, 7.32, 24.11], [5.01, 2.9, 39.04], [7.88, 1.9, 38.25], [6.74, 3.9, 36.6], [6.16, 0.91, 35.83], [6.73, 3.9, 33.41], [6.16, 0.91, 32.63], [-0.74, 4.9, 30.96], [7.88, 1.91, 30.17], [5.04, 2.93, 27.76], [7.87, 1.95, 27.06], [-2.27, 4.13, 25.0], [0.46, 2.74, 24.69], [-0.74, 4.89, 39.04], [2.13, 3.9, 38.25], [0.99, 5.89, 36.6], [0.41, 2.9, 35.83], [0.98, 5.89, 33.41], [0.41, 2.9, 32.63], [2.71, 6.89, 30.96], [2.13, 3.9, 30.17], [-0.75, 4.91, 27.7], [2.1, 3.93, 27.06], [0.72, 5.85, 25.0], [3.88, 4.81, 24.66], [1.56, 0.91, 39.04], [-0.17, 7.88, 38.25], [3.29, 1.91, 36.6], [-1.89, 6.88, 35.83], [3.28, 1.91, 33.41], [-1.89, 6.89, 32.63], [5.01, 2.9, 30.96], [-0.17, 7.88, 30.17], [1.56, 0.89, 27.77], [-0.21, 7.83, 26.95], [3.34, 1.94, 25.36], [6.23, 0.91, 24.65]], "relaxed_positions_A": [[1.53, 0.88, 7.04], [-0.0, 1.77, 8.09], [9.2, 0.0, 9.4], [1.53, 0.88, 10.68], [0.0, 1.77, 11.78], [0.0, 0.0, 13.8], [0.0, 1.77, 15.82], [1.53, 0.89, 16.93], [-4.6, 7.96, 18.22], [-0.0, 1.76, 19.53], [1.52, 0.9, 20.62], [-0.13, 0.51, 22.78], [-0.0, 3.54, 7.04], [-1.53, 4.42, 8.09], [7.66, 2.66, 9.4], [0.0, 3.54, 10.68], [-1.53, 4.43, 11.78], [-1.53, 2.66, 13.8], [-1.53, 4.43, 15.82], [0.0, 3.54, 16.93], [-1.52, 2.65, 18.2], [-1.51, 4.44, 19.5], [0.01, 3.55, 20.62], [7.63, 2.59, 22.61], [-1.54, 6.2, 7.04], [-3.07, 7.08, 8.09], [6.13, 5.31, 9.4], [-1.53, 6.19, 10.68], [-3.07, 7.08, 11.78], [-3.07, 5.31, 13.8], [-3.07, 7.08, 15.82], [-1.53, 6.2, 16.93], [-3.06, 5.32, 18.21], [-3.07, 7.08, 19.56], [-1.52, 6.18, 20.63], [6.0, 5.14, 22.58], [4.6, 0.88, 7.04], [3.07, 1.77, 8.09], [3.06, 0.0, 9.4], [4.6, 0.88, 10.68], [3.07, 1.77, 11.78], [3.07, 0.0, 13.8], [3.07, 1.77, 15.82], [4.6, 0.89, 16.93], [-1.54, 7.96, 18.22], [3.06, 1.77, 19.48], [4.56, 0.91, 20.6], [0.36, 7.3, 22.6], [3.06, 3.54, 7.04], [1.53, 4.42, 8.09], [1.53, 2.66, 9.4], [3.07, 3.54, 10.68], [1.53, 4.43, 11.78], [1.53, 2.66, 13.8], [1.53, 4.43, 15.82], [3.07, 3.54, 16.93], [1.53, 2.65, 18.21], [1.54, 4.41, 19.44], [3.08, 3.52, 20.56], [2.6, 2.2, 22.77], [1.53, 6.2, 7.04], [-0.0, 7.08, 8.09], [-0.0, 5.31, 9.4], [1.53, 6.19, 10.68], [0.0, 7.08, 11.78], [0.0, 5.31, 13.8], [0.0, 7.08, 15.82], [1.53, 6.2, 16.93], [-0.0, 5.31, 18.21], [-0.01, 7.09, 19.46], [1.51, 6.17, 20.52], [-0.65, 4.96, 22.85], [7.66, 0.88, 7.04], [6.13, 1.77, 8.09], [6.13, 0.0, 9.4], [7.67, 0.88, 10.68], [6.13, 1.77, 11.78], [6.13, 0.0, 13.8], [6.13, 1.77, 15.82], [7.67, 0.89, 16.93], [1.52, 7.97, 18.2], [6.12, 1.75, 19.49], [7.64, 0.87, 20.59], [2.71, 6.75, 22.77], [6.13, 3.54, 7.04], [4.6, 4.42, 8.09], [4.6, 2.66, 9.4], [6.13, 3.54, 10.68], [4.6, 4.43, 11.78], [4.6, 2.66, 13.8], [4.6, 4.43, 15.82], [6.13, 3.54, 16.93], [4.6, 2.66, 18.19], [4.6, 4.45, 19.5], [6.15, 3.53, 20.51], [5.06, 2.78, 22.68], [4.6, 6.2, 7.04], [3.07, 7.08, 8.09], [3.06, 5.31, 9.4], [4.6, 6.19, 10.68], [3.07, 7.08, 11.78], [3.07, 5.31, 13.8], [3.07, 7.08, 15.82], [4.6, 6.2, 16.93], [3.07, 5.31, 18.2], [3.06, 7.07, 19.47], [4.58, 6.23, 20.64], [1.76, 4.49, 22.64], [2.72, 6.91, 39.11], [5.59, 5.91, 38.33], [4.45, 7.9, 36.68], [3.87, 4.91, 35.91], [4.44, 7.9, 33.49], [3.87, 4.92, 32.71], [1.57, 0.93, 31.03], [5.59, 5.91, 30.25], [2.69, 6.89, 27.8], [5.64, 5.93, 27.0], [4.4, 7.87, 25.39], [-2.12, 7.31, 24.17], [5.02, 2.92, 39.11], [7.89, 1.93, 38.33], [6.75, 3.92, 36.68], [6.17, 0.93, 35.91], [6.74, 3.92, 33.49], [6.17, 0.93, 32.71], [-0.73, 4.92, 31.03], [7.89, 1.93, 30.25], [5.05, 2.95, 27.8], [7.89, 1.97, 27.11], [-2.29, 4.14, 25.07], [0.46, 2.83, 24.77], [-0.73, 4.91, 39.11], [2.14, 3.92, 38.33], [1.0, 5.91, 36.68], [0.42, 2.92, 35.91], [0.99, 5.91, 33.49], [0.42, 2.92, 32.71], [2.72, 6.91, 31.03], [2.15, 3.92, 30.25], [-0.75, 4.96, 27.74], [2.12, 3.95, 27.09], [0.76, 5.89, 25.11], [3.89, 4.81, 24.69], [1.57, 0.93, 39.11], [-0.16, 7.9, 38.33], [3.3, 1.93, 36.68], [-1.88, 6.91, 35.91], [3.29, 1.93, 33.49], [-1.88, 6.91, 32.71], [5.02, 2.92, 31.03], [-0.15, 7.9, 30.25], [1.58, 0.92, 27.82], [-0.19, 7.88, 26.99], [3.33, 1.96, 25.38], [6.27, 0.96, 24.7]], "largest_force_eV_per_A": 0.022}, "notes_on_the_results": {"warnings": ["The joined cell has rearranged, moving an atom of Si in Ti₃SiC₂ by 2.0 Å, and another search could end elsewhere.", "Alone, the slab of Ti₃SiC₂ has rearranged, moving an atom of Si by 2.8 Å. Its bare levels are that slab's, and the work is measured against it."]}, "run_times": ["structure search with the learned potential PET-MAD and D3 (156 atoms): 342 s on 16 vCPUs (AMD EPYC).", "r²SCAN+rVV10 relaxation of a slab in our DFT code, 4 runs (108 to 156 atoms): 93 to 437 s each on 16 vCPUs (AMD EPYC).", "r²SCAN+rVV10 single point of a slab in our DFT code, 4 runs (108 to 156 atoms): 124 to 400 s each on 16 vCPUs (AMD EPYC, Intel Xeon).", "r²SCAN+rVV10 relaxation of a slab in our DFT code (48 atoms): 74 s on 16 vCPUs (AMD EPYC).", "r²SCAN+rVV10 single point of a slab in our DFT code (48 atoms): 184 s on 16 vCPUs (Intel Xeon)."]}